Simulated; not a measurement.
{"formula": "ScTaC", "space_group": "Pmmn", "property": "orbital make-up of the electronic states", "method": {"name": "r²SCAN, with Löwdin's projections of the states", "program": "our DFT code", "known_error": "In our tests on 61 crystals, our DFT code and VASP agreed within 0.05 eV on a centre and 1 point on a share nine times in ten, but another choice of orbitals often changes a share by 10 to 60% of itself, and typically moves a centre by 0.1 eV, or by 0.3 for an early metal's d and 0.7 for a metal's p."}, "notes": ["Our DFT code projects the states on free atoms' orbitals, made orthogonal by Löwdin's method, and our own script averages over energy, so counts and shares are approximate.", "A shell's centre is the mean energy of the middle 80% of its filled states, over all its element's atoms, and its marks are the means around their 10% and 90% points. Its count includes its share of the bonds, so a formally empty shell has one too.", "Energies are from the Fermi level, and states are counted down to −17 eV. A shell may have gaps between its marks, so its centre is a mean and needn't be a level. Weight in a distant band can pull a mark far out, and the centre too.", "Densities of states are of both spins, and are converged to about 5%, except beside narrow peaks and in dips. Those at the Fermi level are averaged over about 0.1 eV, so beside a steep edge they take in its tail.", "The rest of the states lies in shells that aren't named, such as most elements' outer s, or in no orbital, as between the atoms. Most metals' empty p shells aren't projected on, so their neighbours' counts and shares take in part of that weight.", "The d shell of Sc is wide enough to take in part of the neighbours' states, so its weight in the filled states and at the Fermi level can be too high.", "These states are calculated without spin–orbit coupling, which would split Ta 5d."], "values": {"filled_shells": {"Sc 3d": {"electrons_per_atom": 1.8, "centre_eV": -1.8, "lower_mark_eV": -5.7, "upper_mark_eV": -0.4}, "Ta 5d": {"electrons_per_atom": 3.8, "centre_eV": -3.1, "lower_mark_eV": null, "upper_mark_eV": -0.6}, "C 2p": {"electrons_per_atom": 3.4, "centre_eV": -4.05, "lower_mark_eV": -5.8, "upper_mark_eV": -2.4}}, "states_at_the_fermi_level_per_eV_per_atom": 0.3, "mean_states_per_eV_per_atom_in_ranges_from_the_fermi_level": {"−1.5 to 0 eV": 0.6, "−0.3 to 0 eV": 0.33, "0 to 0.3 eV": 0.35, "0 to 1.5 eV": 0.57}, "shares_at_the_fermi_level_percent": {"Ta 5d": 53, "Sc 3d": 34, "C 2p": 7, "the rest": 5}, "states_at_the_fermi_level_per_eV_per_atom_of_its_element": {"Sc 3d": 0.31, "Ta 5d": 0.49, "C 2p": 0.062}}, "structure": {"origin_choice": 2, "cell": {"a": 3.249, "b": 4.357, "c": 6.544}, "sites": [["Sc", "2a", 0.25, 0.25, 0.1378], ["Ta", "2a", 0.25, 0.25, 0.6011], ["C", "2b", 0.25, 0.75, 0.6253]], "relaxed_in": "r²SCAN", "starting_structure": "a calculated one from the Alexandria database"}, "ground_state": {"method": "r²SCAN", "program": "our DFT code", "energy_above_hull_meV_per_atom": 6, "magnetic_order": "none"}, "notes_on_the_results": {"notes": ["Part of Ta 5d lies far down, among the s bands, which pull its lower mark down to −8.4 eV, so that isn't given as a value.", "Within 1.5 eV of the Fermi level the density of states, per eV and atom and averaged over about 0.1 eV, is highest (0.81) at −1.35 eV. It stays above half of that from −2.18 to −0.28 eV, which reaches beyond those 1.5 eV. Within 1.5 eV of the Fermi level it is lowest (0.30) at −0.05 eV."]}, "run_times": {"this_property": ["Our DFT code, r²SCAN single point with density of states (6 atoms, 528 k-points, 3,000-point k-mesh for the density of states): 10 s on 16 vCPUs (AMD EPYC)."]}}